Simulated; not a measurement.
{"formula": "SrCa2BN3", "space_group": "P4/mmm", "property": "band gap", "method": {"name": "HSE06, without phonons or spin–orbit coupling, but for the values that name the coupling", "program": "dft"}, "values": {"band_gap_eV": 0.91, "gap_type": "indirect, but nearly direct", "valence_top_at": "Z", "conduction_bottom_at": "Γ", "least_direct_gap_eV": 0.92, "least_direct_gap_at": "Γ", "band_gap_with_spin_orbit_eV": 0.88}, "structure": {"cell": {"a": 3.679, "c": 8.175}, "sites": [["Sr", "1a", 0, 0, 0], ["Ca", "2h", 0.5, 0.5, 0.2771], ["B", "1b", 0, 0, 0.5], ["N", "1c", 0.5, 0.5, 0], ["N", "2g", 0, 0, 0.3351]], "relaxed_in": "r²SCAN", "starting_structure": "a calculated one, made by putting other elements into a structure from the Materials Project or the Crystallography Open Database and relaxing it with the learned potential PET-OMat"}, "ground_state": {"method": "r²SCAN", "program": "dft", "energy_above_hull_meV_per_atom": 44, "band_gap_eV": 0.49, "magnetic_order": "none"}, "notes_on_the_results": {"notes": ["The gap with spin–orbit coupling is HSE06's, less the 0.03 eV that the coupling takes from the gap in r²SCAN on this structure."], "on_the_method": {"known_error": "In our tests on 27 semiconductors to which it gave under 1 eV, HSE06 missed the measured gap by 0.2 eV on average."}}, "run_times": {"this_property": ["HSE06 single point with band energies (7 atoms, 128 k-points, bands at 1 k-point): 13 s on 16 vCPUs (AMD EPYC).", "r²SCAN+SOC single point with band energies (7 atoms, 128 k-points, with a search for the band edges over many further k-points): 8 s on 16 vCPUs (AMD EPYC).", "Together these used 5.6 vCPU-minutes.", "Of these, the runs added for a study of the band edges with spin–orbit coupling (methods run: r²SCAN+SOC) used 2.1 vCPU-minutes.", "A calculation may also rest on runs that weren't added for it."]}}